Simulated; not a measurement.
{"formula": "KSb4F13", "space_group": "I-4", "property": "elastic stiffness", "method": {"name": "r²SCAN, from the stresses under strains of about 1% with the atoms relaxed, at 0 K", "program": "dft", "known_error": "In our tests of r²SCAN on semiconductors and insulators without moments, the bulk modulus was typically 6% from the measured one (167 crystals), and the shear modulus 4%, mostly too high (57)."}, "notes": ["The constants are the independent ones, in Voigt's notation, with x along a and y in the plane of a and b.", "The first three moduli are a polycrystal's, as Hill's means of Reuss's and Voigt's bounds, and they give the sound speeds and the Debye temperature. The hydrostatic bulk modulus is a single crystal's, in the limit of zero pressure. The minimum conductivity is Cahill's estimate of what vibrations alone would carry in the same solid fully disordered, at high temperature, and isn't the crystal's.", "An elastically stable crystal can still have unstable vibrations.", "The values leave out spin–orbit coupling.", "The remaining notes are on the crystal's structure and ground state.", "The gap of a halide in r²SCAN is typically 25 to 35% too narrow, by our tests."], "values": {"bulk_modulus_GPa": 22.6, "shear_modulus_GPa": 11.3, "young_modulus_GPa": 29.1, "poisson_ratio": 0.28, "elastically_stable": true, "elastic_constants_GPa": {"C11": 35.6, "C12": 11.0, "C13": 16.1, "C33": 49.6, "C44": 10.9, "C66": 10.7, "C16": 3.7}, "density_g_per_cm3": 4.42, "hydrostatic_bulk_modulus_GPa": 22.1, "bulk_modulus_bounds_GPa": [22.1, 23.0], "shear_modulus_bounds_GPa": [11.0, 11.7], "universal_anisotropy_index": 0.36, "bulk_over_shear_modulus": 1.99, "young_moduli_along_x_y_z_GPa": [27.4, 27.4, 38.5], "linear_compressibilities_along_x_y_z_per_TPa": [18.7, 18.7, 8.03], "longitudinal_sound_speed_km_per_s": 2.92, "transverse_sound_speed_km_per_s": 1.6, "mean_sound_speed_km_per_s": 1.79, "debye_temperature_K": 210, "minimum_lattice_thermal_conductivity_W_per_m_K": 0.53}, "measured": ["Measured: density 4.32 g/cm³ (measured density)."], "structure": {"cell": {"a": 9.551, "c": 6.371}, "sites": [["K", "2a", 0, 0, 0], ["Sb", "8g", 0.0241, 0.2979, 0.497], ["F", "2c", 0, 0.5, 0.25], ["F", "8g", 0.0709, 0.8501, 0.6633], ["F", "8g", 0.0846, 0.3675, 0.9032], ["F", "8g", 0.0959, 0.7701, 0.2713]], "relaxed_in": "r²SCAN", "starting_structure": "a calculated one from the Materials Project"}, "ground_state": {"method": "r²SCAN", "program": "dft", "energy_above_hull_meV_per_atom": 0, "magnetic_order": "none"}, "run_times": {"this_property": ["r²SCAN relaxation in a fixed cell for the elastic constants, 5 runs (18 atoms, 81 k-points): from 8 s (1 step) to 53 s (6 steps) on 16 vCPUs (AMD EPYC), summing to 2.7 min."]}}